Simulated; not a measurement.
{"material": "amorphous Ge₀.₉Al₀.₁O₁.₉₅ on 4H-SiC", "family": "amorphous insulators on GaN and silicon carbide", "design": {"channel": "4H-SiC", "host": "Ge", "guest": "Al", "share": 0.1, "nitrogen": 0}, "what": "one periodic stack of amorphous Ge₀.₉Al₀.₁O₁.₉₅ and 4H-SiC(0001), with two interfaces", "formula": "Al4C120Ge33H24O84Si120", "method": "Quenched from the melt with the learned potential PET-MAD, and partly relaxed in r²SCAN with the channel's inner planes held. The barriers use this stack's line-up, HSE06 edges for the channel, and dielectric-dependent PBE0 edges for the vibrating glass. The channel is two mirrored halves, whose backs are capped with hydrogen and face each other across a gap.", "check_against_measurements": {"summary": "Barriers for holes were compared with 18 photoemission values from three groups, mostly of simple oxides on GaN. A change of insulator within one group's values was 0.63 eV off, against 1.03 eV for predicting no change, but among the metal oxides alone it was hardly better than predicting no change. Barriers for electrons failed the same check (1.6 eV off, no better than no change), and oxynitrides, the interface's own dipole and the other properties are unchecked.", "properties": {"barrier for holes": {"bar": "missed, with an error in a change of 0.63 eV, where 0.5 was allowed and predicting no change gives 1.03", "least_change_taken_as_resolved": "0.65 eV"}}, "failed": {"barrier for electrons": "an error in a change of 1.63 eV, against a bar of 0.50 and 1.60 for predicting no change"}}, "caveats": ["The hybrid's gaps of these glasses can miss those of real films by about 2 eV either way. Silica's is 9.9 eV against a measured 8.9 (Afanas'ev and Stesmans, 2000), and MgO's barriers on GaN are 2.3 eV for holes and 0.1 for electrons, against a measured 1.2 and 2.8 (Supardan and colleagues, 2019)."], "caution": "Some of these results are doubtful; see the notes after them.", "quench_ps": 14.1, "barriers_ev": {"electrons": -0.08, "holes": 3.7}, "r2scan_gap_at_one_k_point_ev": 1.994, "largest_force_left_ev_angstrom": 0.254, "structure_from_learned_potential": {"lattice_angstrom": [[9.228, 5.328, 0.0], [-9.228, 5.328, 0.0], [0.0, 0.0, 47.022]], "sites_fractional": [["Si", 0.0034, 0.5051, 0.5824], ["Si", 0.1651, 0.8378, 0.5832], ["Si", 0.0014, 0.9982, 0.5843], ["Si", 0.1712, 0.3389, 0.584], ["Si", 0.3331, 0.6697, 0.5809], ["Si", 0.3389, 0.1716, 0.5838], ["Si", 0.5039, 0.4996, 0.581], ["Si", 0.6624, 0.8327, 0.5848], ["Si", 0.4962, 0.9998, 0.5824], ["Si", 0.6673, 0.3339, 0.5813], ["Si", 0.8375, 0.6739, 0.5839], ["Si", 0.8319, 0.1696, 0.5838], ["C", 0.167, 0.671, 0.5688], ["C", 0.3319, 0.0032, 0.5694], ["C", 0.169, 0.1701, 0.5713], ["C", 0.3358, 0.502, 0.569], ["C", 0.5004, 0.8351, 0.569], ["C", 0.5023, 0.3335, 0.5681], ["C", 0.6687, 0.6701, 0.57], ["C", 0.8326, 0.0012, 0.5716], ["C", 0.6666, 0.1673, 0.5691], ["C", 0.8344, 0.5031, 0.5701], ["C", 0.0003, 0.8353, 0.5684], ["C", 0.0019, 0.3354, 0.5703], ["Si", 0.1664, 0.6677, 0.5291], ["Si", 0.3325, 0.0006, 0.5295], ["Si", 0.167, 0.1671, 0.5302], ["Si", 0.3335, 0.5, 0.5291], ["Si", 0.5005, 0.8337, 0.5293], ["Si", 0.5001, 0.3327, 0.5287], ["Si", 0.6675, 0.668, 0.5297], ["Si", 0.833, 0.9999, 0.5304], ["Si", 0.6667, 0.1666, 0.5292], ["Si", 0.8336, 0.501, 0.5295], ["Si", 1.0, 0.8337, 0.5292], ["Si", 0.0004, 0.3333, 0.5298], ["C", 0.1667, 0.5, 0.516], ["C", 0.3333, 0.8333, 0.516], ["C", 0.1667, 1.0, 0.516], ["C", 0.3333, 0.3333, 0.516], ["C", 0.5, 0.6667, 0.516], ["C", 0.5, 0.1667, 0.516], ["C", 0.6667, 0.5, 0.516], ["C", 0.8333, 0.8333, 0.516], ["C", 0.6667, 1.0, 0.516], ["C", 0.8333, 0.3333, 0.516], ["C", 0.0, 0.6667, 0.516], ["C", 0.0, 0.1667, 0.516], ["Si", 0.1667, 0.5, 0.4757], ["Si", 0.3333, 0.8333, 0.4757], ["Si", 0.1667, 1.0, 0.4757], ["Si", 0.3333, 0.3333, 0.4757], ["Si", 0.5, 0.6667, 0.4757], ["Si", 0.5, 0.1667, 0.4757], ["Si", 0.6667, 0.5, 0.4757], ["Si", 0.8333, 0.8333, 0.4757], ["Si", 0.6667, 1.0, 0.4757], ["Si", 0.8333, 0.3333, 0.4757], ["Si", 0.0, 0.6667, 0.4757], ["Si", 0.0, 0.1667, 0.4757], ["C", 0.1667, 0.6667, 0.4623], ["C", 0.3333, 0.0, 0.4623], ["C", 0.1667, 0.1667, 0.4623], ["C", 0.3333, 0.5, 0.4623], ["C", 0.5, 0.8333, 0.4623], ["C", 0.5, 0.3333, 0.4623], ["C", 0.6667, 0.6667, 0.4623], ["C", 0.8333, 0.0, 0.4623], ["C", 0.6667, 0.1667, 0.4623], ["C", 0.8333, 0.5, 0.4623], ["C", 0.0, 0.8333, 0.4623], ["C", 0.0, 0.3333, 0.4623], ["Si", 0.1667, 0.6667, 0.4221], ["Si", 0.3333, 0.0, 0.4221], ["Si", 0.1667, 0.1667, 0.4221], ["Si", 0.3333, 0.5, 0.4221], ["Si", 0.5, 0.8333, 0.4221], ["Si", 0.5, 0.3333, 0.4221], ["Si", 0.6667, 0.6667, 0.4221], ["Si", 0.8333, 0.0, 0.4221], ["Si", 0.6667, 0.1667, 0.4221], ["Si", 0.8333, 0.5, 0.4221], ["Si", 0.0, 0.8333, 0.4221], ["Si", 0.0, 0.3333, 0.4221], ["C", 1.0, 0.5, 0.4089], ["C", 0.1667, 0.8333, 0.4089], ["C", 0.0, 0.0, 0.4089], ["C", 0.1667, 0.3333, 0.4089], ["C", 0.3333, 0.6667, 0.4089], ["C", 0.3333, 0.1667, 0.4089], ["C", 0.5, 0.5, 0.4089], ["C", 0.6667, 0.8333, 0.4089], ["C", 0.5, 1.0, 0.4089], ["C", 0.6667, 0.3333, 0.4089], ["C", 0.8333, 0.6667, 0.4089], ["C", 0.8333, 0.1667, 0.4089], ["Si", 1.0, 0.5, 0.3686], ["Si", 0.1667, 0.8333, 0.3686], ["Si", 0.0, 0.0, 0.3686], ["Si", 0.1667, 0.3333, 0.3686], ["Si", 0.3333, 0.6667, 0.3686], ["Si", 0.3333, 0.1667, 0.3686], ["Si", 0.5, 0.5, 0.3686], ["Si", 0.6667, 0.8333, 0.3686], ["Si", 0.5, 1.0, 0.3686], ["Si", 0.6667, 0.3333, 0.3686], ["Si", 0.8333, 0.6667, 0.3686], ["Si", 0.8333, 0.1667, 0.3686], ["C", 0.1667, 0.6667, 0.3552], ["C", 0.3333, 0.0, 0.3552], ["C", 0.1667, 0.1667, 0.3552], ["C", 0.3333, 0.5, 0.3552], ["C", 0.5, 0.8333, 0.3552], ["C", 0.5, 0.3333, 0.3552], ["C", 0.6667, 0.6667, 0.3552], ["C", 0.8333, 0.0, 0.3552], ["C", 0.6667, 0.1667, 0.3552], ["C", 0.8333, 0.5, 0.3552], ["C", 0.0, 0.8333, 0.3552], ["C", 0.0, 0.3333, 0.3552], ["H", 0.1667, 0.6667, 0.3324], ["H", 0.3333, 0.0, 0.3324], ["H", 0.1667, 0.1667, 0.3324], ["H", 0.3333, 0.5, 0.3324], ["H", 0.5, 0.8333, 0.3324], ["H", 0.5, 0.3333, 0.3324], ["H", 0.6667, 0.6667, 0.3324], ["H", 0.8333, 0.0, 0.3324], ["H", 0.6667, 0.1667, 0.3324], ["H", 0.8333, 0.5, 0.3324], ["H", 0.0, 0.8333, 0.3324], ["H", 0.0, 0.3333, 0.3324], ["Si", 0.0039, 0.5054, 0.0022], ["Si", 0.1662, 0.8386, 0.0011], ["Si", 0.998, 0.0025, 0.9984], ["Si", 0.1664, 0.3379, 0.0004], ["Si", 0.3337, 0.6779, 0.9997], ["Si", 0.3305, 0.1708, 0.9999], ["Si", 0.4951, 0.5009, 0.9991], ["Si", 0.6599, 0.8328, 0.9977], ["Si", 0.4975, 0.0061, 0.0008], ["Si", 0.6625, 0.3393, 0.0006], ["Si", 0.8327, 0.667, 0.9993], ["Si", 0.8369, 0.1792, 0.9973], ["C", 0.1675, 0.6734, 0.0144], ["C", 0.3307, 0.0041, 0.0142], ["C", 0.1623, 0.1678, 0.0136], ["C", 0.333, 0.508, 0.0131], ["C", 0.5012, 0.8396, 0.0137], ["C", 0.4973, 0.3368, 0.0142], ["C", 0.6662, 0.6683, 0.0117], ["C", 0.8298, 0.0045, 0.0103], ["C", 0.6679, 0.1731, 0.0122], ["C", 0.8331, 0.5035, 0.0135], ["C", 0.9964, 0.8342, 0.0129], ["C", 0.9999, 0.3367, 0.014], ["Si", 0.1674, 0.6679, 0.054], ["Si", 0.3328, 0.0008, 0.0538], ["Si", 0.1657, 0.1665, 0.0532], ["Si", 0.3335, 0.5016, 0.0531], ["Si", 0.5006, 0.8342, 0.0534], ["Si", 0.4992, 0.3338, 0.0536], ["Si", 0.6666, 0.6669, 0.0527], ["Si", 0.8326, 0.0013, 0.0521], ["Si", 0.6673, 0.1677, 0.0529], ["Si", 0.833, 0.5009, 0.0537], ["Si", 0.9991, 0.8333, 0.0533], ["Si", 0.9998, 0.333, 0.0537], ["C", 0.1667, 0.5, 0.0668], ["C", 0.3333, 0.8333, 0.0668], ["C", 0.1667, 1.0, 0.0668], ["C", 0.3333, 0.3333, 0.0668], ["C", 0.5, 0.6667, 0.0668], ["C", 0.5, 0.1667, 0.0668], ["C", 0.6667, 0.5, 0.0668], ["C", 0.8333, 0.8333, 0.0668], ["C", 0.6667, 1.0, 0.0668], ["C", 0.8333, 0.3333, 0.0668], ["C", 0.0, 0.6667, 0.0668], ["C", 0.0, 0.1667, 0.0668], ["Si", 0.1667, 0.5, 0.1071], ["Si", 0.3333, 0.8333, 0.1071], ["Si", 0.1667, 1.0, 0.1071], ["Si", 0.3333, 0.3333, 0.1071], ["Si", 0.5, 0.6667, 0.1071], ["Si", 0.5, 0.1667, 0.1071], ["Si", 0.6667, 0.5, 0.1071], ["Si", 0.8333, 0.8333, 0.1071], ["Si", 0.6667, 1.0, 0.1071], ["Si", 0.8333, 0.3333, 0.1071], ["Si", 0.0, 0.6667, 0.1071], ["Si", 0.0, 0.1667, 0.1071], ["C", 0.1667, 0.6667, 0.1205], ["C", 0.3333, 0.0, 0.1205], ["C", 0.1667, 0.1667, 0.1205], ["C", 0.3333, 0.5, 0.1205], ["C", 0.5, 0.8333, 0.1205], ["C", 0.5, 0.3333, 0.1205], ["C", 0.6667, 0.6667, 0.1205], ["C", 0.8333, 0.0, 0.1205], ["C", 0.6667, 0.1667, 0.1205], ["C", 0.8333, 0.5, 0.1205], ["C", 0.0, 0.8333, 0.1205], ["C", 0.0, 0.3333, 0.1205], ["Si", 0.1667, 0.6667, 0.1606], ["Si", 0.3333, 0.0, 0.1606], ["Si", 0.1667, 0.1667, 0.1606], ["Si", 0.3333, 0.5, 0.1606], ["Si", 0.5, 0.8333, 0.1606], ["Si", 0.5, 0.3333, 0.1606], ["Si", 0.6667, 0.6667, 0.1606], ["Si", 0.8333, 0.0, 0.1606], ["Si", 0.6667, 0.1667, 0.1606], ["Si", 0.8333, 0.5, 0.1606], ["Si", 0.0, 0.8333, 0.1606], ["Si", 0.0, 0.3333, 0.1606], ["C", 1.0, 0.5, 0.1739], ["C", 0.1667, 0.8333, 0.1739], ["C", 0.0, 0.0, 0.1739], ["C", 0.1667, 0.3333, 0.1739], ["C", 0.3333, 0.6667, 0.1739], ["C", 0.3333, 0.1667, 0.1739], ["C", 0.5, 0.5, 0.1739], ["C", 0.6667, 0.8333, 0.1739], ["C", 0.5, 1.0, 0.1739], ["C", 0.6667, 0.3333, 0.1739], ["C", 0.8333, 0.6667, 0.1739], ["C", 0.8333, 0.1667, 0.1739], ["Si", 1.0, 0.5, 0.2142], ["Si", 0.1667, 0.8333, 0.2142], ["Si", 0.0, 0.0, 0.2142], ["Si", 0.1667, 0.3333, 0.2142], ["Si", 0.3333, 0.6667, 0.2142], ["Si", 0.3333, 0.1667, 0.2142], ["Si", 0.5, 0.5, 0.2142], ["Si", 0.6667, 0.8333, 0.2142], ["Si", 0.5, 1.0, 0.2142], ["Si", 0.6667, 0.3333, 0.2142], ["Si", 0.8333, 0.6667, 0.2142], ["Si", 0.8333, 0.1667, 0.2142], ["C", 0.1667, 0.6667, 0.2276], ["C", 0.3333, 0.0, 0.2276], ["C", 0.1667, 0.1667, 0.2276], ["C", 0.3333, 0.5, 0.2276], ["C", 0.5, 0.8333, 0.2276], ["C", 0.5, 0.3333, 0.2276], ["C", 0.6667, 0.6667, 0.2276], ["C", 0.8333, 0.0, 0.2276], ["C", 0.6667, 0.1667, 0.2276], ["C", 0.8333, 0.5, 0.2276], ["C", 0.0, 0.8333, 0.2276], ["C", 0.0, 0.3333, 0.2276], ["H", 0.1667, 0.6667, 0.2504], ["H", 0.3333, 0.0, 0.2504], ["H", 0.1667, 0.1667, 0.2504], ["H", 0.3333, 0.5, 0.2504], ["H", 0.5, 0.8333, 0.2504], ["H", 0.5, 0.3333, 0.2504], ["H", 0.6667, 0.6667, 0.2504], ["H", 0.8333, 0.0, 0.2504], ["H", 0.6667, 0.1667, 0.2504], ["H", 0.8333, 0.5, 0.2504], ["H", 0.0, 0.8333, 0.2504], ["H", 0.0, 0.3333, 0.2504], ["Ge", 0.9169, 0.5694, 0.7919], ["Ge", 0.5536, 0.4058, 0.6945], ["O", 0.8619, 0.8847, 0.86], ["O", 0.581, 0.6973, 0.7579], ["O", 0.5106, 0.4855, 0.6153], ["O", 0.9922, 0.9773, 0.9642], ["O", 0.3093, 0.9667, 0.9173], ["O", 0.1564, 0.8408, 0.6178], ["O", 0.1733, 0.3407, 0.9662], ["O", 0.5783, 0.8623, 0.8612], ["O", 0.3277, 0.1853, 0.9661], ["Ge", 0.7395, 0.4858, 0.9397], ["O", 0.843, 0.7707, 0.7199], ["Ge", 0.6869, 0.7881, 0.8719], ["O", 0.8224, 0.1811, 0.6187], ["O", 0.6417, 0.8092, 0.9633], ["Ge", 0.9548, 0.3771, 0.9427], ["O", 0.8832, 0.0538, 0.7098], ["O", 0.2533, 0.1314, 0.7249], ["O", 0.3922, 0.5917, 0.9151], ["O", 0.0464, 0.758, 0.8055], ["O", 0.0779, 0.4008, 0.9155], ["Ge", 0.5441, 0.8458, 0.7686], ["O", 0.4406, 0.5761, 0.6561], ["O", 0.6617, 0.3555, 0.966], ["Ge", 0.4219, 0.5053, 0.7424], ["O", 0.7599, 0.2424, 0.7249], ["Al", 0.0249, 0.9429, 0.8757], ["O", 0.646, 0.4598, 0.6625], ["O", 0.0237, 0.8461, 0.9096], ["O", 0.3595, 0.7866, 0.7655], ["Ge", 0.8585, 0.8954, 0.6934], ["Ge", 0.3416, 0.1814, 0.759], ["O", 0.0125, 0.5067, 0.6169], ["O", 0.3845, 0.3599, 0.7657], ["Ge", 0.0872, 0.4133, 0.8411], ["O", 0.1268, 0.8368, 0.7487], ["O", 0.3576, 0.8756, 0.8257], ["Ge", 0.5458, 0.943, 0.8324], ["Ge", 0.1801, 0.8183, 0.8987], ["O", 0.4934, 0.1581, 0.7642], ["O", 0.4822, 0.0128, 0.9668], ["O", 0.8642, 0.3792, 0.6648], ["O", 0.2848, 0.2958, 0.9153], ["O", 0.3252, 0.6677, 0.6155], ["O", 0.7069, 0.3849, 0.8683], ["Ge", 0.075, 0.8967, 0.7788], ["O", 0.1289, 0.8547, 0.8625], ["O", 0.5292, 0.237, 0.709], ["O", 0.659, 0.3281, 0.6174], ["O", 0.0436, 0.3535, 0.7081], ["Ge", 0.7776, 0.7288, 0.754], ["O", 0.1883, 0.3596, 0.6193], ["Al", 0.4426, 0.9787, 0.6515], ["O", 0.1639, 0.8438, 0.9656], ["Ge", 0.5945, 0.4553, 0.877], ["Ge", 0.7541, 0.3076, 0.841], ["O", 0.6247, 0.6117, 0.8591], ["O", 0.1412, 0.3715, 0.8092], ["O", 0.9756, 0.2306, 0.7616], ["Ge", 0.0051, 0.8323, 0.6385], ["O", 0.0847, 0.5739, 0.8308], ["O", 0.9082, 0.2958, 0.8509], ["O", 0.2123, 0.4336, 0.8683], ["Ge", 0.543, 0.7559, 0.931], ["O", 0.6887, 0.7968, 0.6783], ["O", 0.7944, 0.5884, 0.7693], ["O", 0.2107, 0.0745, 0.7852], ["O", 0.3005, 0.9949, 0.6676], ["O", 0.3403, 0.7119, 0.9656], ["O", 0.9961, 0.9263, 0.6702], ["O", 0.4877, 0.9971, 0.6159], ["O", 0.0175, 0.5147, 0.968], ["O", 0.4799, 0.487, 0.9647], ["O", 0.6251, 0.4923, 0.9141], ["O", 0.6484, 0.824, 0.6194], ["Ge", 0.5005, 0.3475, 0.6374], ["O", 0.6058, 0.8828, 0.8033], ["Ge", 0.191, 0.7567, 0.8403], ["O", 0.1708, 0.6876, 0.9246], ["O", 0.0067, 0.9825, 0.6182], ["Ge", 0.1979, 0.5195, 0.7068], ["Ge", 0.2579, 0.2904, 0.8802], ["O", 0.0217, 0.5182, 0.7718], ["Ge", 0.9047, 0.2075, 0.7267], ["O", 0.6184, 0.1306, 0.833], ["Al", 0.011, 0.8433, 0.9478], ["Ge", 0.2249, 0.5718, 0.9054], ["Ge", 0.74, 0.2478, 0.6417], ["Ge", 0.5611, 0.7676, 0.6528], ["O", 0.7903, 0.4239, 0.8119], ["O", 0.1225, 0.1251, 0.8692], ["O", 0.4223, 0.3307, 0.8642], ["Ge", 0.2793, 0.5225, 0.6385], ["O", 0.4014, 0.9782, 0.7191], ["O", 0.0112, 0.6983, 0.6634], ["O", 0.8525, 0.6888, 0.6183], ["O", 0.9037, 0.8815, 0.7745], ["O", 0.4527, 0.833, 0.6646], ["O", 0.8554, 0.2132, 0.9623], ["O", 0.5791, 0.5084, 0.7245], ["Al", 0.3208, 0.3318, 0.9503], ["Ge", 0.2709, 0.8169, 0.737], ["O", 0.366, 0.5284, 0.7078], ["O", 0.3653, 0.1924, 0.6187], ["Ge", 0.354, 0.8726, 0.9449], ["O", 0.4833, 0.8723, 0.9209], ["O", 0.2356, 0.7056, 0.8757], ["Ge", 0.0056, 0.5439, 0.6528], ["O", 0.6898, 0.7873, 0.909], ["O", 0.1653, 0.5319, 0.6658], ["O", 0.5993, 0.1389, 0.6632], ["O", 0.8476, 0.6642, 0.9612], ["O", 0.3871, 0.2878, 0.6737], ["Ge", 0.3455, 0.1118, 0.6952], ["O", 0.2513, 0.5033, 0.7537], ["Ge", 0.5788, 0.1224, 0.735], ["O", 0.8501, 0.4335, 0.9223], ["O", 0.1884, 0.6747, 0.7133], ["O", 0.6354, 0.9941, 0.7468], ["Ge", 0.0964, 0.4032, 0.775]]}, "structure_after_r2scan": {"lattice_angstrom": [[9.228, 5.328, 0.0], [-9.228, 5.328, 0.0], [0.0, 0.0, 47.022]], "sites_fractional": [["Si", 0.0023, 0.5011, 0.5818], ["Si", 0.1647, 0.8344, 0.5827], ["Si", 0.0003, 0.9948, 0.5843], ["Si", 0.1692, 0.3339, 0.583], ["Si", 0.3322, 0.6665, 0.5811], ["Si", 0.337, 0.1674, 0.5833], ["Si", 0.5033, 0.4975, 0.5811], ["Si", 0.6615, 0.8283, 0.5841], ["Si", 0.4957, 0.9957, 0.5823], ["Si", 0.6667, 0.3313, 0.5805], ["Si", 0.8371, 0.6702, 0.5835], ["Si", 0.8305, 0.1661, 0.5835], ["C", 0.1666, 0.6678, 0.5689], ["C", 0.3319, 0.0001, 0.5694], ["C", 0.1673, 0.1659, 0.571], ["C", 0.3352, 0.4995, 0.5692], ["C", 0.4994, 0.8317, 0.569], ["C", 0.5011, 0.3313, 0.5682], ["C", 0.6683, 0.6665, 0.5698], ["C", 0.832, 0.9984, 0.5717], ["C", 0.6653, 0.1642, 0.5692], ["C", 0.8339, 0.5002, 0.5699], ["C", 0.9998, 0.8326, 0.5684], ["C", 0.0004, 0.3317, 0.5701], ["Si", 0.1665, 0.6673, 0.529], ["Si", 0.3326, 0.0001, 0.5294], ["Si", 0.1666, 0.1661, 0.53], ["Si", 0.3336, 0.4998, 0.5291], ["Si", 0.5, 0.833, 0.5292], ["Si", 0.4999, 0.3325, 0.5286], ["Si", 0.6674, 0.6672, 0.5295], ["Si", 0.833, 0.9995, 0.5303], ["Si", 0.6664, 0.1659, 0.5291], ["Si", 0.8336, 0.5005, 0.5293], ["Si", 0.9998, 0.8332, 0.5291], ["Si", 0.0, 0.3326, 0.5295], ["C", 0.1667, 0.5, 0.516], ["C", 0.3333, 0.8333, 0.516], ["C", 0.1667, 1.0, 0.516], ["C", 0.3333, 0.3333, 0.516], ["C", 0.5, 0.6667, 0.516], ["C", 0.5, 0.1667, 0.516], ["C", 0.6667, 0.5, 0.516], ["C", 0.8333, 0.8333, 0.516], ["C", 0.6667, 1.0, 0.516], ["C", 0.8333, 0.3333, 0.516], ["C", 0.0, 0.6667, 0.516], ["C", 0.0, 0.1667, 0.516], ["Si", 0.1667, 0.5, 0.4757], ["Si", 0.3333, 0.8333, 0.4757], ["Si", 0.1667, 1.0, 0.4757], ["Si", 0.3333, 0.3333, 0.4757], ["Si", 0.5, 0.6667, 0.4757], ["Si", 0.5, 0.1667, 0.4757], ["Si", 0.6667, 0.5, 0.4757], ["Si", 0.8333, 0.8333, 0.4757], ["Si", 0.6667, 1.0, 0.4757], ["Si", 0.8333, 0.3333, 0.4757], ["Si", 0.0, 0.6667, 0.4757], ["Si", 0.0, 0.1667, 0.4757], ["C", 0.1667, 0.6667, 0.4623], ["C", 0.3333, 0.0, 0.4623], ["C", 0.1667, 0.1667, 0.4623], ["C", 0.3333, 0.5, 0.4623], ["C", 0.5, 0.8333, 0.4623], ["C", 0.5, 0.3333, 0.4623], ["C", 0.6667, 0.6667, 0.4623], ["C", 0.8333, 0.0, 0.4623], ["C", 0.6667, 0.1667, 0.4623], ["C", 0.8333, 0.5, 0.4623], ["C", 0.0, 0.8333, 0.4623], ["C", 0.0, 0.3333, 0.4623], ["Si", 0.1667, 0.6667, 0.4221], ["Si", 0.3333, 0.0, 0.4221], ["Si", 0.1667, 0.1667, 0.4221], ["Si", 0.3333, 0.5, 0.4221], ["Si", 0.5, 0.8333, 0.4221], ["Si", 0.5, 0.3333, 0.4221], ["Si", 0.6667, 0.6667, 0.4221], ["Si", 0.8333, 0.0, 0.4221], ["Si", 0.6667, 0.1667, 0.4221], ["Si", 0.8333, 0.5, 0.4221], ["Si", 0.0, 0.8333, 0.4221], ["Si", 0.0, 0.3333, 0.4221], ["C", 1.0, 0.5, 0.4089], ["C", 0.1667, 0.8333, 0.4089], ["C", 0.0, 0.0, 0.4089], ["C", 0.1667, 0.3333, 0.4089], ["C", 0.3333, 0.6667, 0.4089], ["C", 0.3333, 0.1667, 0.4089], ["C", 0.5, 0.5, 0.4089], ["C", 0.6667, 0.8333, 0.4089], ["C", 0.5, 1.0, 0.4089], ["C", 0.6667, 0.3333, 0.4089], ["C", 0.8333, 0.6667, 0.4089], ["C", 0.8333, 0.1667, 0.4089], ["Si", 1.0, 0.5, 0.3686], ["Si", 0.1667, 0.8333, 0.3686], ["Si", 0.0, 0.0, 0.3686], ["Si", 0.1667, 0.3333, 0.3686], ["Si", 0.3333, 0.6667, 0.3686], ["Si", 0.3333, 0.1667, 0.3686], ["Si", 0.5, 0.5, 0.3686], ["Si", 0.6667, 0.8333, 0.3686], ["Si", 0.5, 1.0, 0.3686], ["Si", 0.6667, 0.3333, 0.3686], ["Si", 0.8333, 0.6667, 0.3686], ["Si", 0.8333, 0.1667, 0.3686], ["C", 0.1667, 0.6667, 0.3552], ["C", 0.3333, 0.0, 0.3552], ["C", 0.1667, 0.1667, 0.3552], ["C", 0.3333, 0.5, 0.3552], ["C", 0.5, 0.8333, 0.3552], ["C", 0.5, 0.3333, 0.3552], ["C", 0.6667, 0.6667, 0.3552], ["C", 0.8333, 0.0, 0.3552], ["C", 0.6667, 0.1667, 0.3552], ["C", 0.8333, 0.5, 0.3552], ["C", 0.0, 0.8333, 0.3552], ["C", 0.0, 0.3333, 0.3552], ["H", 0.1667, 0.6667, 0.3324], ["H", 0.3333, 0.0, 0.3324], ["H", 0.1667, 0.1667, 0.3324], ["H", 0.3333, 0.5, 0.3324], ["H", 0.5, 0.8333, 0.3324], ["H", 0.5, 0.3333, 0.3324], ["H", 0.6667, 0.6667, 0.3324], ["H", 0.8333, 0.0, 0.3324], ["H", 0.6667, 0.1667, 0.3324], ["H", 0.8333, 0.5, 0.3324], ["H", 0.0, 0.8333, 0.3324], ["H", 0.0, 0.3333, 0.3324], ["Si", 0.0028, 0.501, 0.002], ["Si", 0.1632, 0.834, 0.9996], ["Si", 0.9969, 0.0003, 0.999], ["Si", 0.1677, 0.3361, 0.9999], ["Si", 0.3336, 0.6752, 0.0008], ["Si", 0.3333, 0.1748, 0.9988], ["Si", 0.4998, 0.5045, 0.9998], ["Si", 0.6638, 0.8319, 0.9996], ["Si", 0.5026, 0.0049, 0.0011], ["Si", 0.6636, 0.3357, 0.0018], ["Si", 0.83, 0.6615, 0.0004], ["Si", 0.8365, 0.175, 0.9984], ["C", 0.1663, 0.6706, 0.014], ["C", 0.3323, 0.0034, 0.0119], ["C", 0.1636, 0.1665, 0.0131], ["C", 0.3343, 0.5058, 0.0129], ["C", 0.5017, 0.8374, 0.0142], ["C", 0.4991, 0.3382, 0.0139], ["C", 0.6674, 0.6672, 0.0131], ["C", 0.8309, 0.0033, 0.0114], ["C", 0.6686, 0.1709, 0.0132], ["C", 0.8337, 0.5003, 0.0138], ["C", 0.9957, 0.8319, 0.013], ["C", 0.0014, 0.3344, 0.014], ["Si", 0.1669, 0.6676, 0.0538], ["Si", 0.3327, 0.0006, 0.0529], ["Si", 0.1657, 0.1662, 0.053], ["Si", 0.3335, 0.501, 0.0533], ["Si", 0.5005, 0.834, 0.0538], ["Si", 0.4993, 0.3342, 0.0536], ["Si", 0.6668, 0.6664, 0.0535], ["Si", 0.8329, 0.0011, 0.0527], ["Si", 0.6674, 0.1672, 0.0535], ["Si", 0.8333, 0.5004, 0.0539], ["Si", 0.9989, 0.8327, 0.0534], ["Si", 0.0002, 0.3327, 0.0537], ["C", 0.1667, 0.5, 0.0668], ["C", 0.3333, 0.8333, 0.0668], ["C", 0.1667, 1.0, 0.0668], ["C", 0.3333, 0.3333, 0.0668], ["C", 0.5, 0.6667, 0.0668], ["C", 0.5, 0.1667, 0.0668], ["C", 0.6667, 0.5, 0.0668], ["C", 0.8333, 0.8333, 0.0668], ["C", 0.6667, 1.0, 0.0668], ["C", 0.8333, 0.3333, 0.0668], ["C", 0.0, 0.6667, 0.0668], ["C", 0.0, 0.1667, 0.0668], ["Si", 0.1667, 0.5, 0.1071], ["Si", 0.3333, 0.8333, 0.1071], ["Si", 0.1667, 1.0, 0.1071], ["Si", 0.3333, 0.3333, 0.1071], ["Si", 0.5, 0.6667, 0.1071], ["Si", 0.5, 0.1667, 0.1071], ["Si", 0.6667, 0.5, 0.1071], ["Si", 0.8333, 0.8333, 0.1071], ["Si", 0.6667, 1.0, 0.1071], ["Si", 0.8333, 0.3333, 0.1071], ["Si", 0.0, 0.6667, 0.1071], ["Si", 0.0, 0.1667, 0.1071], ["C", 0.1667, 0.6667, 0.1205], ["C", 0.3333, 0.0, 0.1205], ["C", 0.1667, 0.1667, 0.1205], ["C", 0.3333, 0.5, 0.1205], ["C", 0.5, 0.8333, 0.1205], ["C", 0.5, 0.3333, 0.1205], ["C", 0.6667, 0.6667, 0.1205], ["C", 0.8333, 0.0, 0.1205], ["C", 0.6667, 0.1667, 0.1205], ["C", 0.8333, 0.5, 0.1205], ["C", 0.0, 0.8333, 0.1205], ["C", 0.0, 0.3333, 0.1205], ["Si", 0.1667, 0.6667, 0.1606], ["Si", 0.3333, 0.0, 0.1606], ["Si", 0.1667, 0.1667, 0.1606], ["Si", 0.3333, 0.5, 0.1606], ["Si", 0.5, 0.8333, 0.1606], ["Si", 0.5, 0.3333, 0.1606], ["Si", 0.6667, 0.6667, 0.1606], ["Si", 0.8333, 0.0, 0.1606], ["Si", 0.6667, 0.1667, 0.1606], ["Si", 0.8333, 0.5, 0.1606], ["Si", 0.0, 0.8333, 0.1606], ["Si", 0.0, 0.3333, 0.1606], ["C", 1.0, 0.5, 0.1739], ["C", 0.1667, 0.8333, 0.1739], ["C", 0.0, 0.0, 0.1739], ["C", 0.1667, 0.3333, 0.1739], ["C", 0.3333, 0.6667, 0.1739], ["C", 0.3333, 0.1667, 0.1739], ["C", 0.5, 0.5, 0.1739], ["C", 0.6667, 0.8333, 0.1739], ["C", 0.5, 1.0, 0.1739], ["C", 0.6667, 0.3333, 0.1739], ["C", 0.8333, 0.6667, 0.1739], ["C", 0.8333, 0.1667, 0.1739], ["Si", 1.0, 0.5, 0.2142], ["Si", 0.1667, 0.8333, 0.2142], ["Si", 0.0, 0.0, 0.2142], ["Si", 0.1667, 0.3333, 0.2142], ["Si", 0.3333, 0.6667, 0.2142], ["Si", 0.3333, 0.1667, 0.2142], ["Si", 0.5, 0.5, 0.2142], ["Si", 0.6667, 0.8333, 0.2142], ["Si", 0.5, 1.0, 0.2142], ["Si", 0.6667, 0.3333, 0.2142], ["Si", 0.8333, 0.6667, 0.2142], ["Si", 0.8333, 0.1667, 0.2142], ["C", 0.1667, 0.6667, 0.2276], ["C", 0.3333, 0.0, 0.2276], ["C", 0.1667, 0.1667, 0.2276], ["C", 0.3333, 0.5, 0.2276], ["C", 0.5, 0.8333, 0.2276], ["C", 0.5, 0.3333, 0.2276], ["C", 0.6667, 0.6667, 0.2276], ["C", 0.8333, 0.0, 0.2276], ["C", 0.6667, 0.1667, 0.2276], ["C", 0.8333, 0.5, 0.2276], ["C", 0.0, 0.8333, 0.2276], ["C", 0.0, 0.3333, 0.2276], ["H", 0.1667, 0.6667, 0.2504], ["H", 0.3333, 0.0, 0.2504], ["H", 0.1667, 0.1667, 0.2504], ["H", 0.3333, 0.5, 0.2504], ["H", 0.5, 0.8333, 0.2504], ["H", 0.5, 0.3333, 0.2504], ["H", 0.6667, 0.6667, 0.2504], ["H", 0.8333, 0.0, 0.2504], ["H", 0.6667, 0.1667, 0.2504], ["H", 0.8333, 0.5, 0.2504], ["H", 0.0, 0.8333, 0.2504], ["H", 0.0, 0.3333, 0.2504], ["Ge", 0.8823, 0.506, 0.7882], ["Ge", 0.5306, 0.3587, 0.6958], ["O", 0.8443, 0.7741, 0.8636], ["O", 0.5519, 0.6379, 0.7581], ["O", 0.5094, 0.4828, 0.6158], ["O", 0.9836, 0.9737, 0.9647], ["O", 0.3395, 0.9295, 0.9198], ["O", 0.1566, 0.8351, 0.6173], ["O", 0.1776, 0.3437, 0.9657], ["O", 0.6142, 0.8364, 0.865], ["O", 0.3421, 0.2082, 0.9655], ["Ge", 0.7276, 0.4629, 0.9401], ["O", 0.8255, 0.712, 0.7162], ["Ge", 0.6726, 0.7162, 0.8764], ["O", 0.8193, 0.1752, 0.6187], ["O", 0.649, 0.8085, 0.9653], ["Ge", 0.9455, 0.3595, 0.943], ["O", 0.8467, 0.9934, 0.7101], ["O", 0.2146, 0.0579, 0.7239], ["O", 0.3657, 0.5133, 0.9235], ["O", 0.9933, 0.6855, 0.8017], ["O", 0.0565, 0.3568, 0.9154], ["Ge", 0.5229, 0.7855, 0.772], ["O", 0.4261, 0.5616, 0.6581], ["O", 0.6603, 0.3398, 0.9672], ["Ge", 0.3891, 0.4461, 0.7443], ["O", 0.7256, 0.1769, 0.7251], ["Al", 0.0159, 0.864, 0.8755], ["O", 0.625, 0.4315, 0.6643], ["O", 0.0268, 0.8253, 0.9137], ["O", 0.3408, 0.7375, 0.7687], ["Ge", 0.8509, 0.851, 0.6925], ["Ge", 0.3045, 0.11, 0.7578], ["O", 0.0113, 0.4972, 0.6164], ["O", 0.359, 0.2916, 0.7636], ["Ge", 0.068, 0.3507, 0.8422], ["O", 0.106, 0.7738, 0.7473], ["O", 0.3606, 0.8235, 0.834], ["Ge", 0.5499, 0.889, 0.8361], ["Ge", 0.1731, 0.7894, 0.9103], ["O", 0.4556, 0.0878, 0.765], ["O", 0.5172, 0.0117, 0.9662], ["O", 0.8537, 0.3731, 0.6642], ["O", 0.241, 0.2266, 0.9154], ["O", 0.324, 0.6609, 0.6162], ["O", 0.6925, 0.34, 0.8674], ["Ge", 0.0332, 0.8237, 0.7757], ["O", 0.1341, 0.7763, 0.8716], ["O", 0.4954, 0.1899, 0.7114], ["O", 0.6574, 0.3255, 0.6171], ["O", 0.0045, 0.3014, 0.7045], ["Ge", 0.7376, 0.6494, 0.7486], ["O", 0.1849, 0.3477, 0.6185], ["Al", 0.4482, 0.9657, 0.6517], ["O", 0.1402, 0.8245, 0.9649], ["Ge", 0.5643, 0.3859, 0.8783], ["Ge", 0.7393, 0.2557, 0.8412], ["O", 0.569, 0.539, 0.8633], ["O", 0.0887, 0.2915, 0.8092], ["O", 0.9686, 0.1817, 0.7579], ["Ge", 0.0069, 0.8254, 0.6376], ["O", 0.093, 0.5281, 0.8354], ["O", 0.8904, 0.25, 0.8541], ["O", 0.1887, 0.3447, 0.8662], ["Ge", 0.5419, 0.677, 0.9386], ["O", 0.6951, 0.7493, 0.673], ["O", 0.7568, 0.5089, 0.7639], ["O", 0.1668, 0.0033, 0.7829], ["O", 0.2951, 0.9599, 0.6676], ["O", 0.3415, 0.7027, 0.966], ["O", 0.0012, 0.9143, 0.6706], ["O", 0.4881, 0.9886, 0.616], ["O", 0.0087, 0.5002, 0.9676], ["O", 0.4995, 0.5111, 0.9637], ["O", 0.586, 0.4167, 0.9159], ["O", 0.6452, 0.8116, 0.6185], ["Ge", 0.5011, 0.3391, 0.6358], ["O", 0.582, 0.8057, 0.8069], ["Ge", 0.218, 0.6871, 0.8522], ["O", 0.1483, 0.6285, 0.9226], ["O", 0.0053, 0.9761, 0.6183], ["Ge", 0.1664, 0.4608, 0.7025], ["Ge", 0.2295, 0.2104, 0.8797], ["O", 0.9948, 0.4557, 0.7705], ["Ge", 0.879, 0.1544, 0.7253], ["O", 0.6138, 0.0745, 0.8333], ["Al", 0.9891, 0.8286, 0.9508], ["Ge", 0.2181, 0.5202, 0.9084], ["Ge", 0.7337, 0.2398, 0.6411], ["Ge", 0.5636, 0.748, 0.6518], ["O", 0.7745, 0.3627, 0.8109], ["O", 0.1076, 0.0416, 0.8671], ["O", 0.3992, 0.2453, 0.8668], ["Ge", 0.2747, 0.5091, 0.6372], ["O", 0.392, 0.9126, 0.7197], ["O", 0.0134, 0.6898, 0.6629], ["O", 0.8529, 0.6811, 0.6182], ["O", 0.8609, 0.8042, 0.7695], ["O", 0.484, 0.8382, 0.666], ["O", 0.8493, 0.1989, 0.9631], ["O", 0.5574, 0.4724, 0.7247], ["Al", 0.3139, 0.333, 0.9455], ["Ge", 0.2567, 0.7602, 0.7384], ["O", 0.3161, 0.4422, 0.7097], ["O", 0.3615, 0.1854, 0.6185], ["Ge", 0.4226, 0.8647, 0.9444], ["O", 0.5018, 0.8027, 0.9207], ["O", 0.2928, 0.6291, 0.8781], ["Ge", 0.9977, 0.5327, 0.6517], ["O", 0.681, 0.7042, 0.9139], ["O", 0.1498, 0.5013, 0.6645], ["O", 0.5902, 0.138, 0.6624], ["O", 0.8313, 0.6488, 0.9619], ["O", 0.3636, 0.2533, 0.6754], ["Ge", 0.3181, 0.0801, 0.6933], ["O", 0.2487, 0.4626, 0.7618], ["Ge", 0.5499, 0.053, 0.7376], ["O", 0.8437, 0.4197, 0.9223], ["O", 0.1747, 0.6158, 0.715], ["O", 0.6213, 0.9455, 0.7536], ["Ge", 0.0749, 0.3479, 0.7752]]}, "definitions": "The barrier for holes is the channel's valence edge less the insulator's, and that for electrons is the insulator's conduction edge less the channel's. By our own rule, the glass's valence edge passes over one filled level for every 20 anions, which in oxides usually puts it 0.2 to 0.7 eV under the highest, and with nitrogen can put it further. Its conduction edge passes over up to as many empty levels that are spread over fewer than ten atoms.", "notes_on_the_results": {"known_limit": "Against 12 measured cases on GaN and SiC, ten of this method's conduction edges were within about 0.8 eV, as often high as low. MgO's was about 3 eV too low, and that of an oxide of Al and Ti 1.5 eV too high. So a change in the barrier for electrons between insulators was no better than predicting none. "}, "run_times": ["r²SCAN and HSE06 on the channel's crystal (8 atoms): 8 s on 16 vCPUs (Intel Xeon).", "melt, quench and vibrations of the glass with PET-MAD, 6 runs (115 atoms): 907 to 3,920 s each on 4 vCPUs (AMD EPYC, Intel Xeon).", "r²SCAN relaxation of the glass in the DFT code, 6 runs (115 atoms): 128 to 476 s each on 16 vCPUs (AMD EPYC, Intel Xeon).", "levels of the glass in the DFT code, once with HSE06 and twice with dielectric-dependent PBE0, 6 runs (115 atoms): 392 to 1,211 s each on 16 vCPUs (AMD EPYC).", "melt and quench of the insulator on the channel with PET-MAD, 10 runs (289 atoms): 684 to 1,157 s each on 16 vCPUs (AMD EPYC, Intel Xeon).", "r²SCAN relaxation of the stack in the DFT code, 10 runs (385 atoms): 258 to 454 s each on 16 vCPUs (AMD EPYC, Intel Xeon)."]}